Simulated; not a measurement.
{"formula": "BiAlO3", "space_group": "R3c", "property": "band gap", "method": {"name": "HSE06, without phonons or spin–orbit coupling, but for the values that name the coupling", "program": "dft", "known_error": "In our tests on 56 compounds of Tl, Pb or Bi, HSE06 without spin–orbit coupling missed the measured gap by 0.5 eV on average, and was usually too wide."}, "notes": ["The change that spin–orbit coupling makes to the gap is from HSE06 made self-consistent with it.", "In our tests on 16 gaps under 4 eV, HSE06 with the coupling was 0.2 eV narrower than measured on average, and it can be 1 eV narrower in an ionic crystal.", "Coordinates of k are in the reciprocal axes of the conventional cell.", "The remaining notes are on the crystal's structure and ground state.", "The measured crystal that matches it was made under high pressure, and may be only metastable at normal pressure.", "A real form can lie above another if it is made at high pressure or temperature. DFT can also misrank two forms, as r²SCAN puts rutile above anatase, and hcp Co above bcc."], "caution": "The crystal's structure or ground state is in some doubt; see the notes after the results.", "values": {"band_gap_eV": 4.14, "gap_type": "direct", "valence_top_at": "zone-boundary point k = (0, 0.5, 1)", "conduction_bottom_at": "zone-boundary point k = (0, 0.5, 1)", "least_direct_gap_eV": 4.14, "band_gap_with_spin_orbit_eV": 3.71, "gap_type_with_spin_orbit": "indirect, but nearly direct", "least_direct_gap_with_spin_orbit_eV": 3.72}, "structure": {"cell": {"a": 5.373, "c": 13.357}, "sites": [["Bi", "6a", 0, 0, 0], ["Al", "6a", 0, 0, 0.2241], ["O", "18b", 0.1353, 0.3445, 0.295]], "relaxed_in": "r²SCAN", "starting_structure": "a measured one from the Crystallography Open Database"}, "ground_state": {"method": "r²SCAN", "program": "dft", "energy_above_hull_meV_per_atom": 53, "band_gap_eV": 3.45, "band_gap_with_spin_orbit_eV": 3.02, "magnetic_order": "none"}, "notes_on_the_results": {"notes": ["The remaining notes are on the crystal's structure and ground state.", "Another structure of this formula, one built by analogy with a form of BiGaO₃, in space group Pcca, lies 7 meV per atom below the crystal."]}, "run_times": {"this_property": ["HSE06 single point with band energies, 2 runs (10 atoms): 9 s (3×3×3 k-mesh, bands at 3 k-points) and 19 s (4×4×4 k-mesh, bands at 1 k-point) on 16 vCPUs (Intel Xeon).", "HSE06+SOC single point with band energies (10 atoms, 3×3×3 k-mesh, bands at 3 k-points): 36 s on 16 vCPUs (AMD EPYC).", "Together these used 17 vCPU-minutes."]}}